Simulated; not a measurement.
{"formula": "MgSnAs2", "space_group": "I-42d", "property": "surface energy and band edges", "of": {"face": "(0 0 1)", "termination": "half a plane of As, with MgSn at 1.48 Å beneath it as cut"}, "method": {"name": "r²SCAN+rVV10 on a slab, with HSE06 for the band edges that are marked so", "program": "dft", "known_error": "In our tests on ten faces, ionisation energies were on average 0.4 eV off in HSE06 and 0.8 in r²SCAN, and up to 1.1 and 1.7 too low (MgO), and seven faces' affinities 0.3 and 0.4 eV off on average, and up to 0.9 and 1.2; the surface energy is untested."}, "notes": ["The band edges are the crystal's own, and leave out the face's states in the gap.", "The cut leaves half of one plane on each side, and a face that ends in a whole plane can have very different values.", "The cut breaks 5.4 Mg–As (2.61 Å) and 5.4 Sn–As (2.61 Å) bonds per nm², for the two new faces together.", "The slab is bare and stoichiometric. A learned potential (PET-OMat) chose its cut and starting positions, from which r²SCAN+rVV10 relaxed it, with its middle held. A reconstruction may have been missed.", "The values leave out spin–orbit coupling."], "caution": "Some of these results are doubtful; see the notes after them.", "values": {"surface_energy_J_per_m2": 0.86, "ionisation_energy_eV": 5.37, "electron_affinity_eV": 4.36, "ionisation_energy_hse06_eV": 5.53, "electron_affinity_hse06_eV": 4.24, "gap_at_face_eV": 0.78, "filled_surface_states_above_valence_top_eV": 0.23, "tensile_surface_stress_averaged_over_directions_N_per_m": 0.9, "outer_atoms_move_out_from_slab_middle_A": {"As": 0.11}}, "structure": {"cell": {"a": 6.072, "c": 11.871}, "sites": [["Mg", "4a", 0, 0, 0], ["Sn", "4b", 0, 0, 0.5], ["As", "8d", 0.2499, 0.25, 0.125]], "relaxed_in": "r²SCAN+rVV10", "starting_structure": "a calculated one from the Materials Project", "slab": {"atoms": 64, "thickness_A": 23.7, "surface_cell": {"a": 6.07, "b": 12.14, "gamma": 90.0}}}, "ground_state": {"method": "r²SCAN+rVV10", "program": "dft", "energy_above_hull_meV_per_atom": 0, "magnetic_order": "none"}, "notes_on_the_results": {"notes": ["Relaxing forms new As–As bonds of 2.47 Å.", "It moves Sn atoms by up to 1.2 Å, so the values are of a face that has rearranged, and may no longer end as it was cut.", "The remaining notes are on the crystal's structure and ground state.", "At its size, the gap in r²SCAN+rVV10 is typically 20 to 40% too narrow, by our tests, and can be under half the real one."]}, "run_times": {"this_property": ["The learned potential PET-OMat, first guess at the structure, which DFT may not use (8 atoms): 9 s on 4 vCPUs (Intel Xeon).", "The learned potential PET-OMat, screening and relaxations of candidate slabs, 3 runs (at most 128 atoms): from 52 s (1 face) to 4.3 min (13 faces) on 16 vCPUs (AMD EPYC), summing to 6.1 min.", "r²SCAN+rVV10 relaxation in a fixed cell, 11 runs (cell with vacuum): from 29 s (24 atoms, 9 k-points, 5 steps) to 3.4 min (64 atoms, 8 k-points, 7 steps) on 16 vCPUs (AMD EPYC), summing to 15 min.", "r²SCAN+rVV10 single point, 7 runs: from 10 s (8 atoms, 54 k-points) to 50 s (16 atoms, 105 k-points) on 4 vCPUs (AMD EPYC), summing to 3.0 min.", "r²SCAN+rVV10 single point, 21 runs: from 16 s (16 atoms, 90 k-points) to 3.7 min (64 atoms, 40 k-points, cell with vacuum) on 16 vCPUs (AMD EPYC), summing to 22 min.", "r²SCAN+rVV10 single point with band energies, 4 runs (cell with vacuum): from 51 s (40 atoms, 9 k-points, bands at 20 k-points) to 2.9 min (64 atoms, 12 k-points, bands at 17 k-points) on 16 vCPUs (AMD EPYC), summing to 8.9 min.", "r²SCAN+rVV10 single point with band energies, 2 runs (8 atoms, bands at 1 k-point): 8 s (75 k-points) and 8 s (32 k-points) on 4 vCPUs (AMD EPYC).", "HSE06 single point with band energies (8 atoms, 75 k-points, bands at 2 k-points): 43 s on 16 vCPUs (Intel Xeon).", "HSE06 single point, 3 runs (cell with vacuum): from 4.8 min (24 atoms, 4 k-points) to 64 min (48 atoms, 6 k-points) on 16 vCPUs (AMD EPYC), summing to 80 min.", "HSE06 single point, 2 runs (48 atoms, 6 k-points, cell with vacuum): 34 to 43 min each on 32 vCPUs (AMD EPYC).", "Together these used 77 vCPU-hours.", "These runs were for 5 cuts of its faces together."]}}